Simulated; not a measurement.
{"fragment": "SiN(CH3)2", "formula": "SiC2H6N", "covered_by": "Si*, 14 in the cell, or 14.4 a nm²", "face": "CsCl-type RuSi(110)", "about": "Part of a network of reactions for the thermal atomic layer deposition of RuSi on itself. The slab was cut from the crystal at rev-vdW-DF2's lattice (a = 2.931 Å), and is 6.3 Å thick, with its lowest 50% of atoms held and Ru and Si outermost. In rev-vdW-DF2 it had the lowest surface energy of 8 endings of 5 low-index faces that aren't polar, each in its smallest cell, at chemical potentials midway between those of the film's equilibria with its two neighbouring solids. In rev-vdW-DF2's tests of this slab with Cl, CO and an adatom, a finer k-mesh than the energies' moved an energy of adsorption by up to 0.03 eV (1.5%), a wider cell (where the site was the same) by 0.02 eV (1.1%), and more held layers by 0.04 eV (2.2%), where the percentages are of those energies' mean size. The film is taken to be this form of the crystal, though it may grow in another, or be amorphous.", "method": "Plane-wave PAW DFT in our DFT code. rev-vdW-DF2 made the structures and vibrations, from starts that learned potentials proposed, and r²SCAN+rVV10, optB88-vdW and RPBE are single points on those structures. optB88-vdW is close kin to rev-vdW-DF2, so their agreement shows little. RPBE has no dispersion, so it binds large fragments too weakly, to the slab and to each other. A star marks what is adsorbed. Energies are electronic, with no zero-point energy unless they say so. PET-MAD ran with D3 dispersion. The slab is Ru32Si32, with its lowest 32 atoms held, in a cell of 0.97 nm² by 25 Å, with a dipole correction. Its k-mesh is 2×2 shifted for structures and 3×3 for energies, which are extrapolated from a Gaussian smearing of 0.2 eV. Each energy had a search for lower electronic states. rev-vdW-DF2's also tested for a magnet, and the other methods have spin only where it found one. In a bond or a structure the slab's atoms are marked (s) and the layer's (l), and z is from the slab's highest atom under the layer alone. Atoms count as bonded within 1.22 times the sum of their covalent radii plus 0.1 Å, and hollows of different stacking aren't told apart. Wavenumbers are with the slab held still, so by the reduced mass the stretch of a bond to one of its atoms is too low, by up to about half where that atom is much the lighter. The layer is held still too, so the stretch of a heavy atom's bond to one of its light atoms can be several times too low. The layer serves as the surface. Its atoms stay near their places in the lowest arrangement found in which all touch the slab, and none of the slab's moves by over about 1.8 Å. Each energy is taken against that layer alone. Whatever the equation names is added to the whole layer. Whether such a layer would form, or last at a process's temperature, isn't tested here.", "the_layer_alone_in_rev-vdW-DF2": {"copies_by_their_bonds": {"Si to 1 Ru and 1 Si": 10, "Si to 2 Ru and 1 Si": 4}, "contacts_of_bonding_length_between_copies": {"Si–Si": 22}}, "known_errors": ["Against 9 binding energies of H, O and small molecules on Ru, Rh and Ir, derived from measurements, the mean absolute error was 0.33 eV (29% of the mean size) in rev-vdW-DF2, 0.49 (43%) in r²SCAN+rVV10, 0.33 (29%) in optB88-vdW and 0.29 (25%) in RPBE. In rev-vdW-DF2, all of them were too strong. RPBE's error is mostly that of NH₃ and two alkanes, which it binds too weakly or not at all. In rev-vdW-DF2, 7 differences between them of over 0.2 eV (0.61 on average) were 25% off, and 100% had the right sign. So rev-vdW-DF2 missed our pass mark (0.2 eV and 25%, with differences under 50% off and 85% right in sign). Trends between faces are barely tested. No measured case had a halogen, a precursor or a large ligand, or was on Mo or a compound.", "That check is of clean faces. Among spectators only two values were checked, water's binding among O on Ru and CO's barrier to burning among O on Rh (with 0.44 of a layer, against the measured 0.5), and the mean absolute error was 0.18 eV (20% of the mean size) in rev-vdW-DF2, 0.33 (37%) in r²SCAN+rVV10, 0.18 (21%) in optB88-vdW and 0.27 (30%) in RPBE. These are too few for a pass.", "A lower arrangement may exist. A fragment that is no step's reactant has seldom had such a start.", "Of 161 random states and tops on covered faces, a search twice as long from another seed found one lower by over 0.1 eV for 29 (18%), by 1.12 eV at most, and only a higher one for 25. It found one for 1 of the 2 that had none.", "In 14 random cases with no spin in the narrower cells, VASP's r²SCAN+rVV10 gave the saddles' heights over their two ends within 0.008 eV of this program's on average (1.0% of their mean size), and 0.04 eV at worst."], "search": "The learned potential PET-MAD relaxed 112 starts, and then 64 changes to the lowest. Another learned potential relaxed the lowest again, with more starts. DFT relaxed 5 of the proposed structures.", "reaction": "2 CH4(g) + NH3(g) + SiH4(g) → SiN(CH3)2* + 4.5 H2(g)", "its_energy_eV": {"covered": {"rev-vdW-DF2": 1.11, "r²SCAN+rVV10": 1.36, "optB88-vdW": 0.92, "RPBE": 2.27, "range": "1.35 eV, 95% of their mean size (0.44 eV without RPBE)", "signs": "agree"}, "clean": {"rev-vdW-DF2": 0.34, "r²SCAN+rVV10": 0.54, "optB88-vdW": 0.42, "RPBE": 1.4}}, "rise_from_the_clean_face_eV": {"rev-vdW-DF2": 0.77, "r²SCAN+rVV10": 0.82, "optB88-vdW": 0.49, "RPBE": 0.87, "range": "0.38 eV, 52% of their mean size (0.33 eV without RPBE)", "signs": "agree"}, "in_rev-vdW-DF2": {"bonded": "Si to 3 Si", "bonded_on_the_clean_face": "Si to 2 Ru and 2 Si", "bonds_to_the_slab_Å": {"Si10–Si(l)": [2.29, 2.32, 2.33]}, "own_bonds_Å": {"C1–N5": 1.46, "N5–C6": 1.46, "N5–Si10": 1.73}, "bader_charge_e": 0.32, "bader_charges_e": {"C1": 0.34, "N5": -1.43, "C6": 0.35, "Si10": 1.06}, "work_function_eV": {"the_layer_alone": 4.31, "with_it": 3.85}, "wavenumbers_cm-1": "48 57 68 155 195 217 227 266 358 383 411 673 966 1048 1079 1122 1155 1253 1394 1418 1418 1427 1444 1463 2858 2860 2928 2934 2989 2993", "structure_Å": "C1 0.00 0.00 5.72; H2 -0.78 -0.56 5.19; H3 0.91 -0.63 5.75; H4 -0.34 0.17 6.75; N5 0.24 1.28 5.06; C6 1.22 2.11 5.76; H7 0.89 2.28 6.80; H8 1.31 3.09 5.26; H9 2.22 1.64 5.79; Si10 0.08 1.39 3.34; Si(l) 0.25 3.49 2.37; Si(l) 1.66 0.38 2.04; Si(l) -1.78 0.40 2.34"}, "doubts": ["Some of these results are doubtful; see the notes after them."], "notes_on_the_results": {"doubts": ["SiN(CH3)2* moves distant atoms of the slab or the layer by up to 0.71 Å, so its energy may include a change of the face itself."]}, "run_times": ["a search for a fragment's layers with the learned potential PET-MAD (84 atoms): 1,604 s on 16 vCPUs (AMD EPYC).", "anneals by molecular dynamics, and relaxations with a learned potential, and not DFT (78 atoms): 102 s on one shared H100.", "relaxations with a learned potential, and not DFT, 2 runs (78 to 88 atoms): 2 to 25 s each on one shared H100.", "rev-vdW-DF2 relaxation of a slab in our DFT code, 10 runs (78 to 88 atoms): 53 to 451 s each on 16 vCPUs (AMD EPYC, Intel Xeon).", "rev-vdW-DF2 single point on a slab in our DFT code, with a search for lower electronic states, 4 runs (78 to 88 atoms): 32 to 616 s each on 16 vCPUs (AMD EPYC, Intel Xeon).", "a search for a fragment's poses with the learned potential PET-MAD (88 atoms): 713 s on 16 vCPUs (AMD EPYC).", "r²SCAN+rVV10 single point on a slab in our DFT code, with a search for lower electronic states, 2 runs (78 to 88 atoms): 114 to 139 s each on 16 vCPUs (AMD EPYC, Intel Xeon).", "optB88-vdW single point on a slab in our DFT code, with a search for lower electronic states, 2 runs (78 to 88 atoms): 35 to 37 s each on 16 vCPUs (AMD EPYC).", "RPBE single point on a slab in our DFT code, with a search for lower electronic states, 2 runs (78 to 88 atoms): 26 to 31 s each on 16 vCPUs (AMD EPYC).", "rev-vdW-DF2 force constants of an adsorbate by finite differences in our DFT code, 2 runs (88 atoms): 372 to 539 s each on 16 vCPUs (AMD EPYC, Intel Xeon)."]}